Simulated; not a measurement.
{"formula": "WB4", "space_group": "P6_3/mmc", "property": "relaxed structure and ground state", "method": {"name": "BEEF-vdW", "program": "VASP 6.6.1", "in_general": "The crystal is relaxed with density functional theory in VASP, a plane-wave PAW code, using BEEF-vdW, a nonlocal van der Waals functional that was trained on molecules, solids and surfaces, with spin. DFT starts from a learned potential's guess (PET-MAD or PET-OMat) where that lies near the starting structure, and from the starting structure too where the guess goes far. A few collinear magnetic orders are tried wherever a moment survives, and the relaxation keeps the starting symmetry unless such an order lowers it. All this is at 0 K, for perfectly ordered crystals, without zero-point energy, spin–orbit coupling or a Hubbard U. VASP gives the energies, forces and stresses, and our own optimiser moves the atoms and the cell, with the stress corrected for the finite cutoff.", "caveats": ["Two compounds called WB₄ have this group. This is the stoichiometric one, made under high pressure, and a model of the usual one, which is about WB₄.₂, is calculated apart."]}, "values": {"volume_Å3_per_atom": 8.33, "density_g_per_cm3": 9.05, "formation_energy_eV_per_atom": -0.229, "band_gap_eV": 0.0, "magnetic_order": "none"}, "structure": {"cell": {"a": 2.956, "c": 11.01}, "sites": [["W", "2c", "1/3", "2/3", 0.25], ["B", "4f", "1/3", "2/3", 0.0459], ["B", "4f", "1/3", "2/3", 0.6108]], "relaxed_in": "BEEF-vdW", "starting_structure": "a calculated one from the Open Quantum Materials Database", "before_relaxation": {"space_group": "P6_3/mmc", "cell": {"a": 2.951, "c": 10.999}, "sites": [["W", "2c", "1/3", "2/3", 0.25], ["B", "4f", "1/3", "2/3", 0.0454], ["B", "4f", "1/3", "2/3", 0.6109]]}}, "notes_on_the_results": {"notes": ["Relaxed WB₄: space group P6_3/mmc, 10 atoms in the primitive cell, 8.33 Å³ per atom, 9.05 g/cm³", "Neighbours: W has 8 B (2 at 2.25 and 6 at 2.29 Å) and 6 W at 2.96 Å. B1 has 7 B (1 at 1.73, 3 at 1.85 and 3 at 1.98 Å) and 1 W at 2.25 Å. B2 has 4 B (1 at 1.73 and 3 at 1.85 Å) and 3 W at 2.29 Å.", "Formation energy: −0.229 eV per atom, from bcc W (space group Im-3m) and α-rhombohedral B (space group R-3m).", "Magnetism: no moments survive from a start with parallel spins.", "Band gap (BEEF-vdW): none, so it is a metal. Its electrons could fill whole bands, but these overlap the next by at least 0.78 eV. The density of states at the Fermi level, averaged over about 0.1 eV, is 0.10 per eV per atom."]}, "run_times": {"this_calculation": ["The learned potential PET-MAD, first guess at the structure, which DFT may not use (10 atoms): 15 s on 4 vCPUs (AMD EPYC).", "VASP, BEEF-vdW single point, 2 runs (10 atoms): 24 s (72 k-points, spin-polarised, light settings) and 60 s (676 k-points) on 16 vCPUs (AMD EPYC).", "The learned potential PET-OMat, finite-difference Hessian to precondition DFT's relaxation, 2 runs (10 atoms): 9 to 11 s each on 4 vCPUs (AMD EPYC).", "VASP, BEEF-vdW relaxation, 2 runs (10 atoms): 69 s (300 k-points, 4 steps) and 98 s (676 k-points, 3 steps) on 16 vCPUs (AMD EPYC).", "VASP, BEEF-vdW single point with band energies (10 atoms, 676 k-points, bands at 124 k-points): 50 s on 16 vCPUs (AMD EPYC).", "Together these used 83 vCPU-minutes."]}}